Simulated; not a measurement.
{"fragment": "AlHI", "formula": "AlHI", "face": "Mo(110)", "about": "Part of a network of reactions for the thermal atomic layer deposition of Mo on itself. The slab was cut from the crystal at rev-vdW-DF2's lattice (a = 3.149 Å), and is 6.7 Å thick, with its lowest 50% of atoms held. In rev-vdW-DF2's tests of this slab with Cl, CO and an adatom, a finer k-mesh than the energies' moved an energy of adsorption by up to 0.03 eV (1.5%), a wider cell (where the site was the same) by 0.02 eV (0.8%), and more held layers by 0.02 eV (0.9%), where the percentages are of those energies' mean size. ", "method": "Plane-wave PAW DFT. rev-vdW-DF2 made the structures and vibrations, from starts that learned potentials proposed, and r²SCAN+rVV10, optB88-vdW and RPBE are single points on those structures. optB88-vdW is close kin to rev-vdW-DF2, so their agreement shows little, and RPBE has no dispersion, so it binds large fragments too weakly. A star marks what is adsorbed. Each fragment is alone in its cell on a clean face, where a film that grows is crowded and rough. Energies are electronic, with no zero-point energy unless they say so. The slab is Mo64, with its lowest 32 atoms held, in a cell of 1.12 nm² by 25 Å, with a dipole correction. Its k-mesh is 2×2 shifted for structures and 3×3 for energies, which are extrapolated from a Gaussian smearing of 0.2 eV. Each energy had a search for lower electronic states. rev-vdW-DF2's also tested for a magnet, and the other methods have spin only where it found one. Free molecules and solids were relaxed in rev-vdW-DF2 too, in cells and meshes of their own, and each method has one cutoff for them and the slab. Atoms count as bonded within 1.22 times the sum of their covalent radii plus 0.1 Å, and hollows of different stacking aren't told apart. Wavenumbers are with the slab held still, so by the reduced mass the stretch of a bond to one of its atoms is too low, by up to about half where that atom is much the lighter.", "search": "The learned potential PET-MAD relaxed 40 starts, which were made by docking it at random sites. It then tried 16 changes to the lowest. Another learned potential relaxed 96 more starts. DFT relaxed 5 of the proposed structures.", "known_errors": ["Against 9 binding energies of H, O and small molecules on Ru, Rh and Ir, derived from measurements, the mean absolute error was 0.33 eV (29% of the mean size) in rev-vdW-DF2, 0.49 (43%) in r²SCAN+rVV10, 0.33 (29%) in optB88-vdW and 0.29 (25%) in RPBE. In rev-vdW-DF2, all of them were too strong. RPBE's error is mostly that of NH₃ and two alkanes, which it binds too weakly or not at all. In rev-vdW-DF2, 7 differences between them of over 0.2 eV (0.61 on average) were 25% off, and 100% had the right sign. So rev-vdW-DF2 missed our pass mark (0.2 eV and 25%, with differences under 50% off and 85% right in sign). Trends between faces are barely tested. No measured case had a halogen, a precursor or a large ligand, or was on Mo or a compound.", "In all 26 whole reactions that were checked against tabulated enthalpies (of metal halides, carbonyls and RuO₄), all four methods put the way from the gaseous precursor to the film too far uphill, by a mean 1.6 to 1.9 eV a molecule (47% to 57% of the mean size). Their spread doesn't show this error, and how it's shared among the steps is unknown.", "A random 75 early fragments were searched again, about three times as hard and from another seed. In rev-vdW-DF2 that found a state over 0.1 eV lower (3% of a mean formation energy) in 6 of them, by at most 0.8 eV. The larger ones among them had had about 50 to 65 starts on PET-MAD, where later ones have 112."], "first_starts_that_became_something_else_on_PET-MAD": {"Al* + H* + I*": 23, "AlH* + I*": 10, "AlI* + H*": 3}, "in_rev-vdW-DF2": {"bonded": "Al to 3 Mo; H to 1 Mo; I to 3 Mo", "bonds_to_the_slab_Å": {"Al1–Mo(s)": [2.61, 2.62, 2.87], "H2–Mo(s)": [1.87], "I3–Mo(s)": [2.88, 2.89, 2.92]}, "own_bonds_Å": {"Al1–H2": 1.81, "Al1–I3": 3.09}, "bader_charge_e": -0.29, "bader_charges_e": {"Al1": 0.77, "H2": -0.6, "I3": -0.45}, "work_function_eV": {"clean": 4.84, "with_it": 4.41}, "d_band_centre_of_the_bonded_atoms_when_clean_eV": -0.21, "largest_move_of_a_slab_atom_Å": 0.09, "wavenumbers_cm-1": "51 62 85 120 156 247 358 921 1315", "poses_and_their_eV_above_it_on_the_structures_mesh": [["Al to 3 Mo; H to 1 Mo; I to 3 Mo", 0.0], ["Al to 3 Mo; I to 3 Mo", 0.01], ["Al to 3 Mo; H to 1 Mo", 0.51], ["Al to 4 Mo; H to 1 Mo; I to 1 Mo", 0.69]], "structure_Å": "Al1 0.00 0.00 2.12; H2 -0.34 1.76 1.82; I3 -3.08 -0.07 2.36; Mo(s) -1.64 -1.14 0.06; Mo(s) 1.10 -1.13 0.03; Mo(s) 0.17 1.55 0.03; Mo(s) -4.42 -1.09 0.01; Mo(s) -2.63 1.53 0.02"}, "doubts": ["Some of these results are doubtful; see the notes after them."], "notes_on_the_results": {"doubts": ["In DFT 1 of its 5 starts didn't stay whole, and the lowest of those became AlI* + H*, so this minimum may be a high and short-lived one, whose energy is no guide to how strongly the face binds it."]}, "run_times": ["a search for a fragment's poses with the learned potential PET-MAD (67 atoms): 109 s on 16 vCPUs (AMD EPYC).", "relaxations with a learned potential, and not DFT (67 atoms): 8 s on one shared H100.", "rev-vdW-DF2 relaxation of a slab, 6 runs (64 to 67 atoms): 29 to 322 s each on 16 vCPUs (AMD EPYC, Intel Xeon).", "rev-vdW-DF2 single point on a slab, with a search for lower electronic states, 3 runs (64 to 67 atoms): 20 to 730 s each on 16 vCPUs (AMD EPYC, Intel Xeon).", "r²SCAN+rVV10 single point on a slab, with a search for lower electronic states, 2 runs (64 to 67 atoms): 166 to 356 s each on 16 vCPUs (AMD EPYC, Intel Xeon).", "optB88-vdW single point on a slab, with a search for lower electronic states, 2 runs (64 to 67 atoms): 41 to 116 s each on 16 vCPUs (AMD EPYC, Intel Xeon).", "RPBE single point on a slab, with a search for lower electronic states, 2 runs (64 to 67 atoms): 45 s each on 16 vCPUs (AMD EPYC).", "rev-vdW-DF2 force constants of an adsorbate by finite differences in the DFT code (67 atoms): 241 s on 16 vCPUs (AMD EPYC)."]}